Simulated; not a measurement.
{"formula": "Ni5AgZn6", "space_group": "Cmmm", "property": "Bader charges", "method": {"name": "r²SCAN, with Bader's analysis of the density", "program": "our DFT code", "known_error": "In our tests on over 100 crystals, our DFT code's and VASP's mean charges of an element differed by 0.01 e in the median, and by about 0.3 e at most, in perchlorates, where our DFT code's match a calculation with all the electrons."}, "notes": ["Sites are numbered by element in the order of the structure's list, and are given only where an element's atoms differ by 0.05 e or more.", "A Bader charge is not an oxidation state: in a salt it's usually smaller, and in an alloy it also counts how the atoms share the space.", "Our own script averages the atoms' charges, and gives any maximum of the density on a bond between two like atoms of a non-metal or metalloid to those atoms.", "Electrons between the atoms, as in an electride, count as an atom's unless the density has a maximum there."], "values": {"mean_charges_e": {"Ni": -0.23, "Ag": -0.31, "Zn": 0.24}, "charges_of_unlike_sites_e": {"Ni1": -0.25, "Ni2": -0.25, "Ni3": -0.19}, "mean_basin_volumes_Å3": {"Ni": 12.3, "Ag": 15.9, "Zn": 11.5}}, "structure": {"cell": {"a": 3.799, "b": 11.429, "c": 6.749}, "sites": [["Ni", "2a", 0, 0, 0], ["Ni", "4i", 0, 0.3342, 0], ["Ni", "4j", 0, 0.3284, 0.5], ["Ag", "2d", 0, 0, 0.5], ["Zn", "4l", 0, 0.5, 0.2337], ["Zn", "8n", 0, 0.1711, 0.2409]], "relaxed_in": "r²SCAN", "starting_structure": "a calculated one from the Alexandria database"}, "ground_state": {"method": "r²SCAN", "program": "our DFT code", "energy_above_hull_meV_per_atom": 38, "magnetic_order": "none"}, "run_times": {"this_property": ["Our DFT code, r²SCAN single point with Bader charges (12 atoms, 540 k-points): 83 s on 4 vCPUs (AMD EPYC)."]}}